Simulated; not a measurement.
{"formula": "K3V2Cl7", "space_group": "I4/mmm", "property": "band gap", "method": {"name": "HSE06, without phonons or spin–orbit coupling", "program": "dft", "known_error": "In our tests on 44 magnetic insulators of 3d metals, HSE06 missed the measured gap, mostly an edge of absorption, by 0.7 eV on average, and was usually too wide."}, "notes": ["Whether the gap is direct is judged in the zone of the magnetic cell, which is twice as large as the crystal's primitive cell and folds its bands.", "Excitations within a partly filled d shell can absorb light far below this gap.", "The remaining notes are on the crystal's structure and ground state.", "r²SCAN+U+rVV10 can choose the wrong magnetic order, or give one to a crystal that really has none."], "values": {"band_gap_eV": 4.02, "gap_type": "indirect, but nearly direct", "least_direct_gap_eV": 4.03, "sizes_of_the_largest_moments_within_atomic_spheres_μB": {"V": 2.48}}, "structure": {"cell": {"a": 4.918, "c": 25.226}, "sites": [["K", "2a", 0, 0, 0], ["K", "4e", 0, 0, 0.1815], ["V", "4e", 0, 0, 0.4006], ["Cl", "2b", 0, 0, 0.5], ["Cl", "4e", 0, 0, 0.3028], ["Cl", "8g", 0, 0.5, 0.0961]], "relaxed_in": "r²SCAN+U+rVV10 (U = 1 eV on V)", "starting_structure": "a calculated one from the Alexandria database"}, "ground_state": {"method": "r²SCAN+U+rVV10", "program": "dft", "energy_above_hull_meV_per_atom": 29, "band_gap_eV": 2.9, "magnetic_order": "antiferromagnetic"}, "run_times": {"this_property": ["HSE06 single point with band energies (24 atoms, 15 k-points, bands at 6 k-points, spin-polarised): 70 s on 16 vCPUs (Intel Xeon)."]}}